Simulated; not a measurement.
{"formula": "Ti5AlSb2", "space_group": "I4/mcm", "property": "electric field gradients and quadrupole couplings", "method": {"name": "r²SCAN", "program": "dft", "known_error": "In our tests on 74 crystals, 83 quadrupole couplings of various elements lay typically 10% from the measured ones, and within 25% four times in five, though small ones can be far off."}, "notes": ["The gradients are for atoms at rest. Vzz is the tensor's principal value of largest size. A coupling is the size of eQVzz/h, for the isotope's tabulated quadrupole moment Q (Stone, IAEA, INDC(NDS)-0833, 2021). A site's number counts its element's sites in the structure's order.", "Spin–orbit coupling is left out, which can move the gradients at and beside Sb. In our tests it moved some heavy elements' by next to nothing, and Bi's in Bi₂Se₃ by over half."], "caution": "Some of these results are doubtful; see the notes after them.", "values": {"sites": {"Ti1": {"Vzz_1e21_V_per_m2": -1.93, "asymmetry": 0.0, "isotope": "49Ti", "quadrupole_coupling_size_MHz": 11.6, "highest_NQR_line_MHz": 2.48}, "Ti2": {"Vzz_1e21_V_per_m2": 1.67, "asymmetry": 0.99, "isotope": "49Ti", "quadrupole_coupling_size_MHz": 9.95, "highest_NQR_line_MHz": 1.91}, "Al": {"Vzz_1e21_V_per_m2": 0.54, "asymmetry": 0.0, "isotope": "27Al", "quadrupole_coupling_size_MHz": 1.93, "highest_NQR_line_MHz": 0.579}, "Sb": {"Vzz_1e21_V_per_m2": 12.3, "asymmetry": 0.84, "Vzz_axis": "along c", "isotope": "121Sb", "quadrupole_coupling_size_MHz": 162, "highest_NQR_line_MHz": 43.8}}}, "structure": {"cell": {"a": 10.457, "c": 5.208}, "sites": [["Ti", "4b", 0, 0.5, 0.25], ["Ti", "16k", 0.0758, 0.2182, 0], ["Al", "4a", 0, 0, 0.25], ["Sb", "8h", 0.1633, 0.6633, 0]], "relaxed_in": "r²SCAN", "starting_structure": "a calculated one from the Materials Cloud three-dimensional crystals database, as copied in the data set Massive Atomic Diversity"}, "ground_state": {"method": "r²SCAN", "program": "dft", "energy_above_hull_meV_per_atom": 0, "magnetic_order": "none"}, "notes_on_the_results": {"notes": ["By Löwdin's projections, Sb's p orbital along the axis of Vzz holds 1.26 electrons, and the two across it 1.30 each on average. These counts move charge from anions to cations, so they compare only between sites with like neighbours, and to about 0.03 electron. In our tests an imbalance of under 0.2 electron followed the gradient poorly.", "At Ti1, Ti2 and Al, a coarser mesh of k-points may change the gradient by up to a quarter, or by 0.04 × 10²¹ V/m² where it is small.", "Where the asymmetry is near 1, Vzz's sign and axis say little."]}, "run_times": {"this_property": ["r²SCAN single point with electric field gradients (16 atoms, 648 k-points): 11 s on 16 vCPUs (AMD EPYC).", "r²SCAN single point with electric field gradients (16 atoms, 320 k-points): 21 s on 4 vCPUs (AMD EPYC).", "r²SCAN single point (16 atoms, 320 k-points): 28 s on 4 vCPUs (AMD EPYC).", "Together these used 6.2 vCPU-minutes."]}}